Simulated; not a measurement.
{"molecule": "HfCp2Cl", "what": "How chlorobis(cyclopentadienyl)hafnium ionises, takes up an electron and breaks into ions, in the gas", "formula": "C10H10ClHf", "ligands": {"Cp": "cyclopentadienyl"}, "about": "Each species is calculated as one molecule in vacuum, in its lowest form found. Molecules are chosen to fill series, and some have never been made.", "series": ["The ions of MCp2Cl, in the gas", "The ions of HfClX2, in the gas", "The ions of HfCp2X, in the gas", "The ions of HfCpₙCl, in the gas", "The ions of HfCp₃₋ₙClₙ, in the gas", "The ions of HfCp2Clₙ, in the gas", "Ions by the loss of Cp from MCp2Cl, in the gas", "Ions by the loss of X from HfClX2, in the gas", "Ions by the loss of Cp from HfCp2X, in the gas", "Ions by the loss of Cp from HfCp2Clₙ, in the gas", "Ions by the loss of Cl from MCp2Cl, in the gas", "Ions by the loss of Cl from HfClX2, in the gas", "Ions by the loss of X from HfCp2X, in the gas", "Ions by the loss of Cl from HfCpₙCl, in the gas", "Ions by the loss of Cl from HfCp₃₋ₙClₙ, in the gas"], "method": {"program": "PySCF 2.15.1, with density fitting. Our own code converges most of its orbitals, by direct minimisation, moves the atoms, and does some of its sums in a faster order.", "structures": "Relaxed in ωB97X-D3(BJ) and def2-TZVP (def2-SVP on C and H past 12 atoms), with core potentials beyond Kr, and with diffuse s and p functions for an anion. Differences of its forces gave the harmonic vibrations. Hirshfeld's charges and spins rest on spherical, spin-restricted Hartree–Fock atoms in their ground configurations, with fractional fillings.", "search": "A neutral's shapes, conformers and spins were searched with the learned potential OrbMol-v2, and then with DFT. Each ion was relaxed in its likely spins, first in def2-SVP, from the neutral's structure, from forms that the potential proposed and, with up to 8 atoms, from stretched and bent ones. It's the lowest form that any start reached, even if its bonds changed. Other isomers weren't searched for, and may lie lower.", "energies": "Differences of single points on those structures, with all electrons and scalar relativity (X2C), in x2c-TZVPPall with diffuse s, p and d functions (on H, x2c-TZVPall with a diffuse s). Each electronic state is the lowest found in ωB97X-D3(BJ), and the other methods start from it. Open shells are unrestricted, and so is a singlet where that was found to lower it. The main method is ωB97M-V, whose VV10 term is added after convergence, and B2GP-PLYP is a double hybrid. Each species has the spin that is lowest in ωB97M-V, unless all three other functionals put another lower. PBE0, and r²SCAN more so, tend to spread a hole or an extra electron too widely, which makes such ions too stable. An anion counts only if it holds its electron, in ωB97M-V and at its own structure, since the energy of one that doesn't depends on the basis.", "shared_terms": "Every method's value includes the same spin–orbit shift, from two-component X2C with Boettger's screening, in a split-valence basis, with 30% exact and 70% non-collinear Slater exchange, whose spin part is scaled where a transition metal's spin would otherwise change. In tests that scaling itself lowered a state by up to 0.14 eV (2% of an ionisation energy), and which states had it isn't recorded. The shift can also miss much of a degenerate level's lowering, which matters most in small radicals of heavy metals. Adiabatic values and thresholds are for 0 K, with the same unscaled zero-point energies. Vertical ones have none. An affinity is positive where the anion lies below the neutral.", "neutrals_whose_search_was_refined_in_PBE0-D3(BJ)_in_dft": ["HfCp2Cl", "Cp"]}, "checks_against_measurements": ["On 24 measured vertical ionisation energies of transition metals' compounds (d⁰ and d¹⁰ halides and oxides, metallocenes and two carbonyls), ωB97M-V is off by a mean of 0.22 eV (2.3%), which passes the limit of 5% that was set beforehand, as do its trends. It had no case like this one, so this counts as unchecked.", "On 23 measured adiabatic ionisation energies of transition metals' compounds (small oxides, carbonyls, Cp compounds and three monofluorides), ωB97M-V is off by a mean of 0.22 eV (2.9%), which passes the limit of 5% that was set beforehand, as do its trends. It had no case like this one, so this counts as unchecked.", "On 36 measured adiabatic electron affinities of transition metals' compounds (mostly oxides and carbonyls, with only two halides), ωB97M-V is off by a mean of 0.20 eV (9.8%), which passes the limit of 12% that was set beforehand, as do its trends. It had no case like this one, so this counts as unchecked.", "On 14 measured vertical detachment energies (two thirds of them of metal halides' closed-shell anions), ωB97M-V is off by a mean of 0.13 eV (2.7%), but that is too few to judge. It gave no value for 1 more. Its mean signed error is -2.0%, and its largest is 0.22 eV. Its differences between related molecules are 17% off, and 5 of the 5 that are clearly not zero have the right sign. The other methods' mean errors are PBE0-D3(BJ) 11.1% on 14, r²SCAN-D4 15.0% on 14, B2GP-PLYP-D3(BJ) 5.4% on 14, CCSD(T) 1.2% on 14.", "On 16 measured thresholds of dissociative ionisation (of halomethanes, three hydrides and three carbonyls), ωB97M-V is off by a mean of 0.25 eV (2.1%), which passes the limit of 3% that was set beforehand, as do its trends. It had no case like this one, so this counts as unchecked.", "Vertical affinities and the other thresholds have no check of their own."], "check_of_the_search": "120 of these molecules, of up to 25 atoms, were drawn at random and calculated again from other starts, with twice the search. Of 63 main-group ones, 59 kept their ionisation energies and adiabatic affinity within 0.05 eV (about 0.5% of an ionisation energy), and in 1 a value changed by over 0.2 eV or only one search found the ion. Of 57 with a transition metal, 54 kept their ionisation energies and adiabatic affinity within 0.05 eV (about 0.5% of an ionisation energy), and in none a value changed by over 0.2 eV or only one search found the ion.", "check_in_a_second_code": "Psi4 1.11 repeated ωB97M-V's single points for 56 small molecules drawn at random, from its own first guess and with no search for the electronic state. Of 99 adiabatic ionisation energies and affinities, 88 agree within 0.02 eV (about 0.2% of an ionisation energy, or 1% of an affinity), and 9 differ by over 0.1 eV. In 8 of those Psi4's total energies are the higher, as they would be if it stopped in a higher state. The median difference is 0.3 meV. ", "doubts": ["Some of these results are doubtful; see the notes after them."], "ionisation": {"vertical_ionisation_energy": {"eV": {"ωB97M-V": 5.93, "PBE0-D3(BJ)": 5.95, "r²SCAN-D4": 6.05, "B2GP-PLYP-D3(BJ)": 5.89}, "agreement": "They agree on its sign, and span 0.16 eV (3% of ωB97M-V's).", "of_which_eV": {"spin–orbit": 0.01}}, "adiabatic_ionisation_energy": {"eV": {"ωB97M-V": 5.88, "PBE0-D3(BJ)": 5.9, "r²SCAN-D4": 6.0, "B2GP-PLYP-D3(BJ)": 5.86}, "agreement": "They agree on its sign, and span 0.14 eV (2% of ωB97M-V's).", "of_which_eV": {"zero-point": 0.03, "spin–orbit": 0.0}}, "the_ion's_relaxation_from_the_neutral's_structure_in_ωB97M-V_eV": -0.07, "the_orbital_that_is_emptied_in_ωB97M-V": {"percent_on": {"Hf 5d": 69, "Hf 6s": 13, "C 2p": 12, "beyond the free atoms' filled and partly filled shells": 5}, "rms_radius_Å": 1.8, "without_that_electron_it_is_a": "singlet"}}, "attachment": {"vertical_electron_affinity": {"eV": {"ωB97M-V": 0.18, "PBE0-D3(BJ)": 0.18, "r²SCAN-D4": 0.2, "B2GP-PLYP-D3(BJ)": 0.29}, "agreement": "They agree on its sign, and span 0.11 eV (61% of ωB97M-V's).", "of_which_eV": {"spin–orbit": 0.01}}, "adiabatic_electron_affinity": {"eV": {"ωB97M-V": 0.38, "PBE0-D3(BJ)": 0.39, "r²SCAN-D4": 0.44, "B2GP-PLYP-D3(BJ)": 0.48}, "agreement": "They agree on its sign, and span 0.10 eV (26% of ωB97M-V's).", "of_which_eV": {"zero-point": 0.1, "spin–orbit": 0.02}}, "anion's_vertical_detachment_energy": {"eV": {"ωB97M-V": 0.5, "PBE0-D3(BJ)": 0.5, "r²SCAN-D4": 0.53, "B2GP-PLYP-D3(BJ)": 0.59}, "agreement": "They agree on its sign, and span 0.09 eV (18% of ωB97M-V's).", "of_which_eV": {"spin–orbit": 0.01}}, "the_ion's_relaxation_from_the_neutral's_structure_in_ωB97M-V_eV": -0.09, "the_extra_electron's_orbital_in_the_relaxed_anion_in_ωB97M-V": {"percent_on": {"Hf 5d": 57, "C 2p": 27, "Hf 6s": 11}, "rms_radius_Å": 2.1, "without_that_electron_it_is_a": "doublet"}}, "breaking": {"a_threshold_is": "The least energy that an electron has to bring, for two parts at rest in their lowest forms. An ion can appear later than that, since no barrier or rate of breaking is calculated, and attachment happens only at the molecule's resonances, which aren't calculated either. A negative threshold means that the step gives out energy. To break a bond into neutrals or an ion pair, an electron usually has to excite the molecule first, which can take several eV more than the energy given. Only the breaks that are listed were calculated, and another, such as one within a ligand or the loss of H2 or HX, may need less.", "breaks": [{"parts": [{"species": "HfCpCl", "name": "chloro(cyclopentadienyl)hafnium", "spins": {"HfCpCl": "singlet", "HfCpCl⁺": "doublet", "HfCpCl⁻": "doublet"}, "in_ωB97M-V_eV": {"adiabatic ionisation energy": 6.56, "adiabatic electron affinity": 0.61}}, {"species": "Cp", "name": "cyclopentadienyl radical", "spins": {"Cp": "doublet", "Cp⁺": "triplet", "Cp⁻": "singlet"}, "in_ωB97M-V_eV": {"adiabatic ionisation energy": 8.32, "adiabatic electron affinity": 1.78}}], "thresholds": [{"bond dissociation energy at 0 K": "HfCp2Cl → HfCpCl + Cp", "eV": {"ωB97M-V": 4.52, "PBE0-D3(BJ)": 4.54, "r²SCAN-D4": 4.49, "B2GP-PLYP-D3(BJ)": 4.75}, "agreement": "They agree on its sign, and span 0.26 eV (6% of ωB97M-V's).", "of_which_eV": {"zero-point": -0.21, "spin–orbit": -0.05}}, {"dissociative ionisation": "e⁻ + HfCp2Cl → HfCpCl⁺ + Cp + 2 e⁻", "eV": {"ωB97M-V": 11.08, "PBE0-D3(BJ)": 10.96, "r²SCAN-D4": 10.93, "B2GP-PLYP-D3(BJ)": 11.21}, "agreement": "They agree on its sign, and span 0.28 eV (3% of ωB97M-V's).", "of_which_eV": {"zero-point": -0.18, "spin–orbit": 0.01}, "dissociation_energy_of_HfCp2Cl⁺_into_these_in_ωB97M-V_eV": 5.2}, {"dissociative ionisation": "e⁻ + HfCp2Cl → HfCpCl + Cp⁺ + 2 e⁻", "eV": {"ωB97M-V": 12.84, "PBE0-D3(BJ)": 12.78, "r²SCAN-D4": 12.69, "B2GP-PLYP-D3(BJ)": 12.94}, "agreement": "They agree on its sign, and span 0.25 eV (2% of ωB97M-V's).", "of_which_eV": {"zero-point": -0.13, "spin–orbit": -0.05}, "dissociation_energy_of_HfCp2Cl⁺_into_these_in_ωB97M-V_eV": 6.95}, {"dissociative attachment": "e⁻ + HfCp2Cl → HfCpCl⁻ + Cp", "eV": {"ωB97M-V": 3.91, "PBE0-D3(BJ)": 3.92, "r²SCAN-D4": 3.8, "B2GP-PLYP-D3(BJ)": 4.03}, "agreement": "They agree on its sign, and span 0.23 eV (6% of ωB97M-V's).", "of_which_eV": {"zero-point": -0.25, "spin–orbit": -0.03}, "dissociation_energy_of_HfCp2Cl⁻_into_these_in_ωB97M-V_eV": 4.29}, {"dissociative attachment": "e⁻ + HfCp2Cl → HfCpCl + Cp⁻", "eV": {"ωB97M-V": 2.74, "PBE0-D3(BJ)": 2.81, "r²SCAN-D4": 2.8, "B2GP-PLYP-D3(BJ)": 2.92}, "agreement": "They agree on its sign, and span 0.18 eV (7% of ωB97M-V's).", "of_which_eV": {"zero-point": -0.21, "spin–orbit": -0.05}, "dissociation_energy_of_HfCp2Cl⁻_into_these_in_ωB97M-V_eV": 3.12}, {"ion pair": "e⁻ + HfCp2Cl → HfCpCl⁺ + Cp⁻ + e⁻", "eV": {"ωB97M-V": 9.3, "PBE0-D3(BJ)": 9.23, "r²SCAN-D4": 9.24, "B2GP-PLYP-D3(BJ)": 9.38}, "agreement": "They agree on its sign, and span 0.15 eV (2% of ωB97M-V's).", "of_which_eV": {"zero-point": -0.18, "spin–orbit": 0.01}}]}, {"parts": [{"species": "HfCp2", "name": "bis(cyclopentadienyl)hafnium", "spins": {"HfCp2": "triplet", "HfCp2⁺": "doublet", "HfCp2⁻": "quartet"}, "in_ωB97M-V_eV": {"adiabatic ionisation energy": 5.23, "adiabatic electron affinity": 0.09}}, {"species": "Cl", "name": "chlorine atom", "spins": {"Cl": "doublet", "Cl⁺": "triplet", "Cl⁻": "singlet"}, "in_ωB97M-V_eV": {"adiabatic ionisation energy": 12.99, "adiabatic electron affinity": 3.59}}], "thresholds": [{"bond dissociation energy at 0 K": "HfCp2Cl → HfCp2 + Cl", "eV": {"ωB97M-V": 5.51, "PBE0-D3(BJ)": 5.37, "r²SCAN-D4": 5.42, "B2GP-PLYP-D3(BJ)": 5.5}, "agreement": "They agree on its sign, and span 0.14 eV (3% of ωB97M-V's).", "of_which_eV": {"zero-point": -0.08, "spin–orbit": -0.08}}, {"dissociative ionisation": "e⁻ + HfCp2Cl → HfCp2⁺ + Cl + 2 e⁻", "eV": {"ωB97M-V": 10.74, "PBE0-D3(BJ)": 10.67, "r²SCAN-D4": 10.81, "B2GP-PLYP-D3(BJ)": 10.79}, "agreement": "They agree on its sign, and span 0.14 eV (1% of ωB97M-V's).", "of_which_eV": {"zero-point": -0.04, "spin–orbit": -0.07}, "dissociation_energy_of_HfCp2Cl⁺_into_these_in_ωB97M-V_eV": 4.86}, {"dissociative ionisation": "e⁻ + HfCp2Cl → HfCp2 + Cl⁺ + 2 e⁻", "eV": {"ωB97M-V": 18.5, "PBE0-D3(BJ)": 18.34, "r²SCAN-D4": 18.44, "B2GP-PLYP-D3(BJ)": 18.39}, "agreement": "They agree on its sign, and span 0.16 eV (1% of ωB97M-V's).", "of_which_eV": {"zero-point": -0.08, "spin–orbit": -0.06}, "dissociation_energy_of_HfCp2Cl⁺_into_these_in_ωB97M-V_eV": 12.62}, {"dissociative attachment": "e⁻ + HfCp2Cl → HfCp2⁻ + Cl", "eV": {"ωB97M-V": 5.42, "PBE0-D3(BJ)": 5.07, "r²SCAN-D4": 5.05, "B2GP-PLYP-D3(BJ)": 5.31}, "agreement": "They agree on its sign, and span 0.37 eV (7% of ωB97M-V's).", "of_which_eV": {"zero-point": -0.15, "spin–orbit": -0.05}, "dissociation_energy_of_HfCp2Cl⁻_into_these_in_ωB97M-V_eV": 5.8}, {"dissociative attachment": "e⁻ + HfCp2Cl → HfCp2 + Cl⁻", "eV": {"ωB97M-V": 1.93, "PBE0-D3(BJ)": 1.85, "r²SCAN-D4": 1.85, "B2GP-PLYP-D3(BJ)": 1.99}, "agreement": "They agree on its sign, and span 0.14 eV (7% of ωB97M-V's).", "of_which_eV": {"zero-point": -0.08, "spin–orbit": -0.04}, "dissociation_energy_of_HfCp2Cl⁻_into_these_in_ωB97M-V_eV": 2.31}, {"ion pair": "e⁻ + HfCp2Cl → HfCp2⁺ + Cl⁻ + e⁻", "eV": {"ωB97M-V": 7.15, "PBE0-D3(BJ)": 7.15, "r²SCAN-D4": 7.24, "B2GP-PLYP-D3(BJ)": 7.28}, "agreement": "They agree on its sign, and span 0.13 eV (2% of ωB97M-V's).", "of_which_eV": {"zero-point": -0.04, "spin–orbit": -0.03}}]}], "notes": ["In ωB97M-V the lowest dissociative ionisation here is e⁻ + HfCp2Cl → HfCp2⁺ + Cl + 2 e⁻, at 10.74 eV. It's the lowest in the other methods too.", "In ωB97M-V the lowest dissociative attachment here is e⁻ + HfCp2Cl → HfCp2 + Cl⁻, at 1.93 eV. It's the lowest in the other methods too."]}, "structures": [{"species": "HfCp2Cl", "spin": "doublet", "⟨S²⟩_in_ωB97M-V": 0.75, "in_ωB97X-D3(BJ)": {"parts": [{"part": "Hf", "count": 1, "Hirshfeld_charge_e": 0.39, "Hirshfeld_spin": 0.73}, {"part": "Cp", "count": 2, "distances_Å": {"Hf–C": [2.455, 2.456, 2.468, 2.49, 2.498]}, "Hirshfeld_charge_e": -0.05, "Hirshfeld_spin": 0.13}, {"part": "Cl", "count": 1, "distances_Å": {"Hf–Cl": 2.407}, "Hirshfeld_charge_e": -0.29, "Hirshfeld_spin": 0.01}], "angles_degrees": {"Cl–Hf–Cp": [112], "Cp–Hf–Cp": [137]}, "zero_point_energy_eV": 4.658, "atoms_Å": "Hf 0.000 0.000 0.000; C 0.425 0.003 -2.461; C 0.170 1.341 -2.091; C -1.170 1.430 -1.617; C -1.743 0.130 -1.725; C -0.751 -0.760 -2.225; H 1.380 -0.387 -2.816; H 0.896 2.154 -2.111; H -1.682 2.338 -1.302; H -2.772 -0.131 -1.486; H -0.883 -1.820 -2.439; C -1.619 0.199 1.854; C -1.920 -1.004 1.156; C -0.825 -1.902 1.312; C 0.135 -1.257 2.144; C -0.351 0.027 2.473; H -2.262 1.074 1.942; H -2.838 -1.213 0.611; H -0.765 -2.921 0.932; H 1.105 -1.661 2.431; H 0.183 0.777 3.057; Cl 2.314 0.556 0.360"}}, {"species": "HfCp2Cl⁺", "spin": "singlet", "spins_relaxed": ["singlet", "triplet"], "starts_relaxed": {"by the learned potential": 52, "by DFT": 5}, "in_ωB97X-D3(BJ)": {"parts": [{"part": "Hf", "count": 1, "Hirshfeld_charge_e": 0.71}, {"part": "Cp", "count": 2, "distances_Å": {"Hf–C": [2.442, 2.453, 2.454, 2.456, 2.469]}, "Hirshfeld_charge_e": 0.23}, {"part": "Cl", "count": 1, "distances_Å": {"Hf–Cl": 2.345}, "Hirshfeld_charge_e": -0.17}], "angles_degrees": {"Cl–Hf–Cp": [112, 113], "Cp–Hf–Cp": [135]}, "zero_point_energy_eV": 4.689, "atoms_Å": "Hf 0.000 0.000 0.000; C -1.697 0.304 -1.729; C -1.808 1.422 -0.852; C -0.621 2.189 -0.960; C 0.233 1.541 -1.896; C -0.440 0.388 -2.385; H -2.461 -0.457 -1.898; H -2.659 1.654 -0.208; H -0.392 3.097 -0.404; H 1.221 1.888 -2.207; H -0.059 -0.300 -3.140; C -0.627 -2.328 0.419; C 0.337 -1.986 1.414; C 1.565 -1.730 0.761; C 1.369 -1.918 -0.641; C 0.022 -2.318 -0.843; H -1.669 -2.598 0.602; H 0.156 -1.907 2.486; H 2.493 -1.426 1.248; H 2.133 -1.826 -1.415; H -0.438 -2.565 -1.800; Cl 0.432 1.251 1.935"}}, {"species": "HfCp2Cl⁻", "spin": "singlet", "spins_relaxed": ["singlet", "triplet"], "electronic_energies_of_other_low_spins_over_this_one_eV": {"triplet": {"ωB97M-V": 0.24, "PBE0-D3(BJ)": 0.13, "r²SCAN-D4": 0.13, "B2GP-PLYP-D3(BJ)": 0.32}}, "starts_relaxed": {"by the learned potential": 52, "by DFT": 6}, "in_ωB97X-D3(BJ)": {"parts": [{"part": "Hf", "count": 1, "Hirshfeld_charge_e": 0.28}, {"part": "Cp", "count": 2, "distances_Å": {"Hf–C": [2.364, 2.412, 2.414, 2.526, 2.527]}, "Hirshfeld_charge_e": -0.46}, {"part": "Cl", "count": 1, "distances_Å": {"Hf–Cl": 2.498}, "Hirshfeld_charge_e": -0.36}], "angles_degrees": {"Cl–Hf–Cp": [110], "Cp–Hf–Cp": [139]}, "zero_point_energy_eV": 4.557, "atoms_Å": "Hf 0.000 0.000 0.000; C 0.488 -0.097 -2.476; C 0.086 1.219 -2.211; C -1.241 1.212 -1.678; C -1.663 -0.170 -1.672; C -0.566 -0.997 -2.123; H 1.492 -0.393 -2.786; H 0.730 2.097 -2.284; H -1.864 2.087 -1.499; H -2.815 -0.995 0.738; H -0.596 -2.064 -2.339; C -1.475 0.433 1.860; C -1.859 -0.805 1.220; C -0.810 -1.779 1.416; C 0.168 -1.146 2.245; C -0.228 0.172 2.510; H -2.092 1.321 1.990; H -2.665 -0.523 -1.442; H -0.842 -2.836 1.156; H 1.131 -1.577 2.524; H 0.381 0.917 3.025; Cl 2.388 0.664 0.309"}}], "notes_on_the_results": {"doubts": ["The methods disagree on the spin of HfCpCl: the triplet is lower in r²SCAN-D4, by up to 0.03 eV. The relaxed HfCpCl is taken as the singlet in every method.", "In ωB97M-V, HfCpCl is a mixture of spins (⟨S²⟩ is 0.45, against 0.00 for a pure singlet), and no energy is corrected for that.", "The singlet of HfCp2 lies too close to its triplet to be sure of its spin."]}, "run_times": ["ωB97X-D3(BJ) relaxations of a neutral species, with its vibrations, and its single points in four functionals and with spin–orbit coupling, and its ions at that structure, its Hartree–Fock orbitals and its dipole in small fields, in PySCF, 2 runs (21 to 22 atoms): 2,521 to 3,549 s each on 16 vCPUs (AMD EPYC, Intel Xeon).", "search over the ions' shapes, conformers and spins, with the learned potential OrbMol-v2, 4 runs (10 to 22 atoms): 28 to 566 s each on 4 vCPUs (AMD EPYC).", "ωB97X-D3(BJ) relaxations of a cation, with its vibrations, and its single points in four functionals and with spin–orbit coupling, in PySCF, 2 runs (21 to 22 atoms): 1,810 to 1,896 s each on 16 vCPUs (AMD EPYC).", "ωB97X-D3(BJ) relaxations of an anion, with its vibrations, and its single points in four functionals and with spin–orbit coupling, in PySCF, 2 runs (21 to 22 atoms): 3,196 to 3,721 s each on 16 vCPUs (AMD EPYC).", "search over shapes, conformers and spins, with the learned potential OrbMol-v2, 2 runs (12 to 21 atoms): 53 to 231 s each on 4 vCPUs (AMD EPYC).", "ωB97X-D3(BJ) relaxations of a neutral species, with its vibrations, and its single points in four functionals and with spin–orbit coupling, and its ions at that structure, its Hartree–Fock orbitals and its dipole in small fields, in PySCF (12 atoms): 2,394 s on 8 vCPUs (AMD EPYC).", "ωB97X-D3(BJ) relaxations of a cation, with its vibrations, and its single points in four functionals and with spin–orbit coupling, in PySCF (12 atoms): 2,828 s on 8 vCPUs (AMD EPYC).", "ωB97X-D3(BJ) relaxations of an anion, with its vibrations, and its single points in four functionals and with spin–orbit coupling, in PySCF (12 atoms): 4,432 s on 8 vCPUs (AMD EPYC).", "ωB97X-D3(BJ) relaxations of a neutral species, with its vibrations, and its single points in four functionals and with spin–orbit coupling, and its ions at that structure, its Hartree–Fock orbitals and its dipole in small fields, in PySCF, 2 runs (1 to 10 atoms): 20 to 519 s each on 4 vCPUs (AMD EPYC).", "ωB97X-D3(BJ) relaxations of a cation, with its vibrations, and its single points in four functionals and with spin–orbit coupling, in PySCF, 2 runs (1 to 10 atoms): 14 to 537 s each on 4 vCPUs (AMD EPYC).", "ωB97X-D3(BJ) relaxations of an anion, with its vibrations, and its single points in four functionals and with spin–orbit coupling, in PySCF, 2 runs (1 to 10 atoms): 13 to 441 s each on 4 vCPUs (AMD EPYC)."]}